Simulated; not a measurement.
{"formula": "K3ReO2(CN)4", "space_group": "P-1", "property": "infrared spectrum", "method": {"name": "r²SCAN, from the harmonic vibrations at Γ and the Born charges", "program": "dft", "known_error": "In our tests of r²SCAN on 200 measured infrared and Raman lines of 41 crystals, half of the frequencies were within 1.6% and nine in ten within 7%, soft ones worst, but no intensity was compared with a measurement."}, "notes": ["By symmetry, the optical modes are 18Ag, seen in Raman spectra alone; and 21Au, seen in infrared spectra alone.", "Only a few kinds of bond are examined in naming a mode's motion, so it may also stretch others.", "The lines are at their harmonic, transverse frequencies. Stability away from Γ wasn't calculated. Intensities are areas, averaged over directions and for a mole of the formula as it's written. A relative one has the largest as 100, and is null where symmetry forbids the line. Only the main shares of the kinetic energy are given.", "The values leave out spin–orbit coupling.", "The remaining notes are on the crystal's structure and ground state.", "The gap in r²SCAN is typically 20 to 30% too narrow, by our tests."], "caution": "The crystal's structure or ground state is in some doubt; see the notes after the results.", "values": {"infrared_active_lines": 21, "strongest_line_cm-1": 762, "its_intensity_km_per_mol": 966, "total_intensity_km_per_mol": 2706, "highest_polar_longitudinal_frequency_cm-1": 2167, "lines": [{"frequency_cm-1": 77, "symmetry": "Au", "relative_intensity": 2, "raman_active": false, "kinetic_energy": "K 74%"}, {"frequency_cm-1": 85, "symmetry": "Au", "relative_intensity": 1, "raman_active": false, "kinetic_energy": "K 59%, Re 21%, N 16%"}, {"frequency_cm-1": 97, "symmetry": "Ag", "relative_intensity": null, "raman_active": true, "kinetic_energy": "K 66%, N 23%"}, {"frequency_cm-1": 98, "symmetry": "Au", "relative_intensity": 2, "raman_active": false, "kinetic_energy": "N 35%, K 35%, Re 26%"}, {"frequency_cm-1": 102, "symmetry": "Au", "relative_intensity": 3, "raman_active": false, "kinetic_energy": "N 49%, K 37%"}, {"frequency_cm-1": 107, "symmetry": "Ag", "relative_intensity": null, "raman_active": true, "kinetic_energy": "N 43%, K 37%"}, {"frequency_cm-1": 108, "symmetry": "Ag", "relative_intensity": null, "raman_active": true, "kinetic_energy": "K 57%, N 31%"}, {"frequency_cm-1": 113, "symmetry": "Ag", "relative_intensity": null, "raman_active": true, "kinetic_energy": "K 55%, N 30%"}, {"frequency_cm-1": 114, "symmetry": "Au", "relative_intensity": 4, "raman_active": false, "kinetic_energy": "N 61%, K 22%"}, {"frequency_cm-1": 120, "symmetry": "Au", "relative_intensity": 8, "raman_active": false, "kinetic_energy": "K 91%"}, {"frequency_cm-1": 124, "symmetry": "Ag", "relative_intensity": null, "raman_active": true, "kinetic_energy": "N 41%, K 32%"}, {"frequency_cm-1": 129, "symmetry": "Au", "relative_intensity": 10, "raman_active": false, "kinetic_energy": "K 76%"}, {"frequency_cm-1": 137, "symmetry": "Au", "relative_intensity": 8, "raman_active": false, "kinetic_energy": "K 74%, N 17%"}, {"frequency_cm-1": 152, "symmetry": "Ag", "relative_intensity": null, "raman_active": true, "kinetic_energy": "N 35%, K 33%, C 25%", "motion": "shifts CN groups"}, {"frequency_cm-1": 168, "symmetry": "Ag", "relative_intensity": null, "raman_active": true, "kinetic_energy": "N 66%", "motion": "shifts CN groups"}, {"frequency_cm-1": 175, "symmetry": "Au", "relative_intensity": 6, "raman_active": false, "kinetic_energy": "N 65%, K 25%", "motion": "shifts CN groups"}, {"frequency_cm-1": 182, "symmetry": "Au", "relative_intensity": 8, "raman_active": false, "kinetic_energy": "N 67%, K 23%", "motion": "shifts CN groups"}, {"frequency_cm-1": 204, "symmetry": "Ag", "relative_intensity": null, "raman_active": true, "kinetic_energy": "O 55%, N 37%"}, {"frequency_cm-1": 207, "symmetry": "Ag", "relative_intensity": null, "raman_active": true, "kinetic_energy": "O 61%, N 32%"}, {"frequency_cm-1": 233, "symmetry": "Au", "relative_intensity": 12, "raman_active": false, "kinetic_energy": "O 89%"}, {"frequency_cm-1": 245, "symmetry": "Au", "relative_intensity": 12, "raman_active": false, "kinetic_energy": "O 89%"}, {"frequency_cm-1": 322, "symmetry": "Ag", "relative_intensity": null, "raman_active": true, "kinetic_energy": "C 64%, N 35%", "motion": "turns CN groups"}, {"frequency_cm-1": 337, "symmetry": "Au", "relative_intensity": 6, "raman_active": false, "kinetic_energy": "N 47%, C 38%", "motion": "shifts CN groups"}, {"frequency_cm-1": 340, "symmetry": "Au", "relative_intensity": 7, "raman_active": false, "kinetic_energy": "N 45%, C 37%, Re 16%", "motion": "shifts CN groups"}, {"frequency_cm-1": 400, "symmetry": "Ag", "relative_intensity": null, "raman_active": true, "kinetic_energy": "C 48%, N 47%", "motion": "shifts CN groups"}, {"frequency_cm-1": 411, "symmetry": "Ag", "relative_intensity": null, "raman_active": true, "kinetic_energy": "N 50%, C 50%", "motion": "shifts CN groups"}, {"frequency_cm-1": 424, "symmetry": "Ag", "relative_intensity": null, "raman_active": true, "kinetic_energy": "C 75%, N 17%", "motion": "turns CN groups"}, {"frequency_cm-1": 426, "symmetry": "Au", "relative_intensity": 0, "raman_active": false, "kinetic_energy": "C 89%", "motion": "turns CN groups"}, {"frequency_cm-1": 433, "symmetry": "Ag", "relative_intensity": null, "raman_active": true, "kinetic_energy": "C 75%, O 16%", "motion": "turns CN groups"}, {"frequency_cm-1": 443, "symmetry": "Ag", "relative_intensity": null, "raman_active": true, "kinetic_energy": "C 75%, N 18%", "motion": "turns CN groups"}, {"frequency_cm-1": 451, "symmetry": "Au", "relative_intensity": 0, "raman_active": false, "kinetic_energy": "C 84%", "motion": "turns CN groups"}, {"frequency_cm-1": 502, "symmetry": "Au", "relative_intensity": 3, "raman_active": false, "kinetic_energy": "C 85%", "motion": "turns CN groups"}, {"frequency_cm-1": 512, "symmetry": "Au", "relative_intensity": 3, "raman_active": false, "kinetic_energy": "C 86%", "motion": "turns CN groups"}, {"frequency_cm-1": 762, "symmetry": "Au", "relative_intensity": 100, "raman_active": false, "kinetic_energy": "O 86%", "motion": "stretches Re–O"}, {"frequency_cm-1": 892, "symmetry": "Ag", "relative_intensity": null, "raman_active": true, "kinetic_energy": "O 100%", "motion": "stretches Re–O"}, {"frequency_cm-1": 2158, "symmetry": "Au", "relative_intensity": 44, "raman_active": false, "kinetic_energy": "C 55%, N 45%", "motion": "stretches C–N"}, {"frequency_cm-1": 2161, "symmetry": "Au", "relative_intensity": 37, "raman_active": false, "kinetic_energy": "C 55%, N 45%", "motion": "stretches C–N"}, {"frequency_cm-1": 2171, "symmetry": "Ag", "relative_intensity": null, "raman_active": true, "kinetic_energy": "C 56%, N 44%", "motion": "stretches C–N"}, {"frequency_cm-1": 2193, "symmetry": "Ag", "relative_intensity": null, "raman_active": true, "kinetic_energy": "C 57%, N 43%", "motion": "stretches C–N"}]}, "structure": {"cell": {"a": 6.315, "b": 6.968, "c": 7.45, "alpha": 107.87, "beta": 110.14, "gamma": 104.72}, "sites": [["K", "1a", 0, 0, 0], ["K", "2i", 0.4588, 0.6648, 0.3032], ["Re", "1g", 0, 0.5, 0.5], ["C", "2i", 0.1007, 0.4022, 0.7487], ["C", "2i", 0.3259, 0.7935, 0.6712], ["O", "2i", 0.1608, 0.3643, 0.3897], ["N", "2i", 0.1549, 0.3421, 0.8808], ["N", "2i", 0.4914, 0.0521, 0.2532]], "relaxed_in": "r²SCAN", "starting_structure": "a measured one from the Crystallography Open Database"}, "ground_state": {"method": "r²SCAN", "program": "dft", "energy_above_hull_meV_per_atom": 126, "magnetic_order": "none"}, "notes_on_the_results": {"notes": ["The Born charges, as means over directions and each element's atoms, are 1.22 for K, 2.05 for Re, 0.29 for C, −1.51 for O and −0.96 for N. A line's dipole needn't follow from the mean Born charges, since their principal values run from 0.78 to 4.37 for Re, from −0.11 to 0.76 for C, from −2.72 to −0.89 for O and from −1.65 to −0.57 for N.", "The remaining notes are on the crystal's structure and ground state.", "Learned potentials relaxed some other structures of this formula and put them higher, and DFT didn't calculate them, so one may still be lower."]}, "run_times": {"this_property": ["r²SCAN DFPT Γ-point phonons, permittivity and Born charges with their ground state (14 atoms, 72 k-points, further k-points of its own for the field's response): 62 s on 16 vCPUs (Intel Xeon)."]}}